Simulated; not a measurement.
{"formula": "Sc6Mn2Sb", "space_group": "Immm", "property": "Mössbauer parameters", "of": {"nucleus": "121Sb"}, "method": {"name": "r²SCAN", "program": "dft", "known_error": "In our tests its isomer shifts missed 16 measured ones by 0.5 mm/s on average, and its quadrupole couplings missed 83 measured ones of various elements, three of them Sb's, by 10% in the median."}, "notes": ["The parameters are for atoms at rest. Velocities are for the γ ray of 37.13 keV. The coupling is eQVzz, for the ground level's tabulated quadrupole moment Q of −543 mb (Stone, IAEA, INDC(NDS)-0833, 2021). A site's number counts its element's sites in the structure's order.", "The hyperfine field rests on the calculated magnetic order, leaves out its orbital and dipolar parts, and isn't given as a value. At Sb in Pd₂MnSb it was 15% too large (Phys. Rev. C 13, OSTI 7362589).", "The isomer shift is against InSb, from the density at the nucleus by a straight line that is fitted to the measured shifts of 16 sites. In our tests that line put InSb itself at +0.47 mm/s, and not at zero. How well it ranks similar crystals hasn't been tested.", "Spin–orbit coupling is left out, which can move the gradients at and beside Sb. In our tests it moved some heavy elements' by next to nothing, and Bi's in Bi₂Se₃ by over half.", "The gradients are those of the magnetic state, whose order, uneven filling of the orbitals or slight distortion can give a site a gradient or an asymmetry that the structure's symmetry forbids.", "The remaining notes are on the crystal's structure and ground state.", "r²SCAN can give a metal moments that are too large, or that the real one lacks, and can choose the wrong order."], "caution": "The crystal's structure or ground state is in some doubt; see the notes after the results.", "values": {"sites": {"Sb1": {"isomer_shift_mm_per_s": 1.51, "quadrupole_coupling_mm_per_s": 1.21, "Vzz_1e21_V_per_m2": -2.76, "asymmetry": 0.55, "Vzz_axis": "along b", "contact_hyperfine_field_T": null}, "Sb2": {"isomer_shift_mm_per_s": 1.78, "quadrupole_coupling_mm_per_s": 2.36, "Vzz_1e21_V_per_m2": -5.38, "asymmetry": 0.45, "Vzz_axis": "along c", "contact_hyperfine_field_T": null}}, "mean_isomer_shift_mm_per_s": 1.65}, "structure": {"cell": {"a": 8.931, "b": 9.295, "c": 9.427}, "sites": [["Sc", "8l", 0, 0.2136, 0.188], ["Sc", "8m", 0.2809, 0, 0.2426], ["Sc", "8n", 0.3109, 0.2774, 0], ["Mn", "4e", 0.1304, 0, 0], ["Mn", "4i", 0, 0, 0.3799], ["Sb", "2b", 0, 0.5, 0.5], ["Sb", "2d", 0.5, 0, 0.5]], "relaxed_in": "r²SCAN", "starting_structure": "a calculated one from the Alexandria database"}, "ground_state": {"method": "r²SCAN", "program": "dft", "energy_above_hull_meV_per_atom": 92, "magnetic_order": "antiferromagnetic"}, "notes_on_the_results": {"notes": ["At Sb1 the calculation gives a contact hyperfine field of zero.", "At Sb2 the calculation gives a contact hyperfine field of zero.", "By Löwdin's projections, Sb1's valence shell holds 1.60 s and 4.06 p electrons, of which the p orbital along the axis of Vzz holds 1.36 electrons, and the two across it 1.35 each on average; Sb2's valence shell holds 1.60 s and 4.13 p electrons, of which the p orbital along the axis of Vzz holds 1.41 electrons, and the two across it 1.36 each on average. These counts move charge from anions to cations, so they compare only between sites with like neighbours, and to about 0.03 electron. In our tests an imbalance of under 0.2 electron followed the gradient poorly. In a few test crystals an s electron was worth about −19 mm/s of shift, and a p electron +1.", "The remaining notes are on the crystal's structure and ground state.", "In its magnetic order, a distortion shifts atoms by up to 0.04 Å, which is averaged out in the structure that is given."]}, "run_times": {"this_property": ["r²SCAN single point with electric field gradients, 2 runs (18 atoms, spin-polarised): 7.0 min (256 k-points) and 12 min (500 k-points) on 16 vCPUs (Intel Xeon).", "r²SCAN single point (18 atoms, 256 k-points, spin-polarised): 10 min on 16 vCPUs (Intel Xeon).", "Together these used 7.8 vCPU-hours."]}}